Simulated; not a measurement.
{"formula": "V6Ga2C", "space_group": "I4/mmm", "property": "surface energy and work function", "of": {"face": "(0 0 1)", "terminations": ["V4C, with V at 1.52 Å beneath it as cut", "V, with 2 Ga at 0.23 Å beneath it as cut"]}, "method": {"name": "r²SCAN on a slab", "program": "dft", "known_error": "In our r²SCAN tests on four faces of Fe and Ni, work functions were 0.25 to 1.0 eV too low, and Fe's mean surface energy matched measurement; other magnets' are untested."}, "notes": ["The surface stress is rough: in our test on one face of a metal, it went from 0.8 to 1.9 N/m with the mesh and the thickness.", "The moments are sizes, for each element's outermost atoms, however deep those lie. Each is within a sphere whose radius is about 0.4 of its atom's shortest bond, so a change in that bond at the face changes the value by that alone.", "The cut breaks 27.3 V–V (2.53 to 3.04 Å), 24.3 V–Ga (2.68 Å) and 3.0 V–C (1.98 Å) bonds per nm², for the two new faces together.", "The slab's two sides differ, so its energy and stress are their means, and any pair of numbers is in the order of the terminations.", "The slab is bare and stoichiometric. A learned potential (PET-OMat) chose its cut and starting positions, from which r²SCAN relaxed it, with its middle held. A reconstruction may have been missed, and no other thickness was tried."], "caution": "Some of these results are doubtful; see the notes after them.", "values": {"mean_surface_energy_J_per_m2": 2.36, "work_function_eV": [4.34, 3.8], "mean_tensile_surface_stress_averaged_over_directions_N_per_m": 2.3, "outer_atoms_move_out_from_slab_middle_A": [{"V": -0.09, "C": 0.33}, {"V": -0.07}], "moment_within_spheres_of_topmost_atoms_μB": [{"V": 1.3}, {"V": 1.45}], "their_moment_within_spheres_in_the_crystal_μB": [{"V": 0.5}, {"V": 0.0}]}, "structure": {"cell": {"a": 5.741, "c": 6.994}, "sites": [["V", "4e", 0, 0, 0.2824], ["V", "8h", 0.2516, 0.2516, 0], ["Ga", "4d", 0, 0.5, 0.25], ["C", "2a", 0, 0, 0]], "relaxed_in": "r²SCAN", "starting_structure": "a calculated one from the Alexandria database", "slab": {"atoms": 27, "thickness_A": 10.5, "surface_cell": {"a": 5.74, "b": 5.74, "gamma": 90.0}}}, "ground_state": {"method": "r²SCAN", "program": "dft", "energy_above_hull_meV_per_atom": 62, "magnetic_order": "antiferromagnetic"}, "notes_on_the_results": {"notes": ["The slab was started in the crystal's magnetic order, and no other was tried, but the spins of some V atoms near a face turned over.", "The remaining notes are on the crystal's structure and ground state.", "The crystal's relaxation began in space group Immm with 9 atoms in the primitive cell, and ended within 0.03 Å of the higher symmetry of space group I4/mmm.", "DFT often gives a metal weak moments that the real one lacks, so this one's may not be real."]}, "run_times": {"this_property": ["The learned potential PET-OMat, first guess at the structure, which DFT may not use (9 atoms): 10 s on 4 vCPUs (AMD EPYC).", "The learned potential PET-OMat, screening and relaxations of candidate slabs, 3 runs (at most 96 atoms): from 29 s (1 face) to 3.1 min (12 faces) on 16 vCPUs (AMD EPYC), summing to 4.4 min.", "r²SCAN relaxation in a fixed cell (27 atoms, 49 k-points, spin-polarised, cell with vacuum, 8 steps): 20 min on 16 vCPUs (AMD EPYC).", "r²SCAN relaxation in a fixed cell, 2 runs (27 atoms, 49 k-points, spin-polarised, cell with vacuum): 41 min (5 steps) and 45 min (9 steps) on 32 vCPUs (AMD EPYC).", "r²SCAN single point, 6 runs (spin-polarised): from 42 s (9 atoms, 1,936 k-points) to 5.0 min (27 atoms, 121 k-points, cell with vacuum) on 16 vCPUs (AMD EPYC), summing to 13 min.", "r²SCAN relaxation in a fixed cell, with its SCF unconverged, 2 runs (27 atoms, 49 k-points, spin-polarised, cell with vacuum): 17 min and 21 min (4 steps) on 16 vCPUs (AMD EPYC).", "Together these used 66 vCPU-hours.", "These runs were for 3 cuts of its faces together."]}}